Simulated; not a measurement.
{"formula": "BeHCl", "space_group": "Cmc2_1", "property": "orbital make-up of the electronic states", "method": {"name": "r²SCAN+rVV10, with Löwdin's projections of the states", "program": "our DFT code", "known_error": "In our tests on 61 crystals, our DFT code and VASP agreed within 0.05 eV on a centre and 1 point on a share nine times in ten, but another choice of orbitals often changes a share by 10 to 60% of itself, and typically moves a centre by 0.1 eV, or by 0.3 for an early metal's d and 0.7 for a metal's p."}, "notes": ["Our DFT code projects the states on free atoms' orbitals, made orthogonal by Löwdin's method, and our own script averages over energy, so counts and shares are approximate.", "A shell's centre is the mean energy of the middle 80% of its filled states, over all its element's atoms, and its marks are the means around their 10% and 90% points. Its count includes its share of the bonds, so a formally empty shell has one too.", "Energies are from the valence-band top, and states are counted down to −12 eV, or −17 for Cl 3p. A shell may have gaps between its marks, so its centre is a mean and needn't be a level. Weight in a distant band can pull a mark far out, and the centre too.", "The shares of the highest filled and the lowest empty state are means over any states that are degenerate with them. Those within 0.3 eV can differ, since a flatter band nearby can outweigh that state.", "The remaining notes are on the crystal's structure and ground state.", "The gap in r²SCAN+rVV10 is typically 20 to 30% too narrow, by our tests."], "caution": "Some of these results are doubtful; see the notes after them.", "values": {"filled_shells": {"H 1s": {"electrons_per_atom": 1.1, "centre_eV": -2.6, "lower_mark_eV": -5.2, "upper_mark_eV": -0.3}, "Cl 3p": {"electrons_per_atom": 5.3, "centre_eV": -2.0, "lower_mark_eV": -4.1, "upper_mark_eV": -0.6}}, "shares_within_0.3_eV_of_the_valence_band_top_percent": {"Cl 3p": 63, "H 1s": 28, "the rest": 9}, "shares_within_0.3_eV_of_the_conduction_band_bottom_percent": {"Cl 3p": 4, "H 1s": 2, "the rest": 94}, "shares_of_the_highest_filled_state_percent": {"Cl 3p": 71, "H 1s": 21, "the rest": 7}, "shares_of_the_lowest_empty_state_percent": {"Cl 3p": 5, "H 1s": 1, "the rest": 95}}, "structure": {"cell": {"a": 3.264, "b": 12.705, "c": 4.104}, "sites": [["Be", "4a", 0, 0.0597, 0], ["H", "4a", 0, 0.0403, 0.3434], ["Cl", "4a", 0, 0.3525, 0.3955]], "relaxed_in": "r²SCAN+rVV10", "starting_structure": "a calculated one from the Alexandria database"}, "ground_state": {"method": "r²SCAN+rVV10", "program": "our DFT code", "energy_above_hull_meV_per_atom": 0, "magnetic_order": "none"}, "notes_on_the_results": {"notes": ["The rest of the states lies in shells that aren't named, such as most elements' outer s, or in no orbital, as between the atoms. At the conduction-band bottom it is so large that the named shells are a poor description."]}, "run_times": {"this_property": ["Our DFT code, r²SCAN+rVV10 single point with density of states (6 atoms, 384 k-points, 4,536-point k-mesh for the density of states): 8 s on 16 vCPUs (AMD EPYC)."]}}